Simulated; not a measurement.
{"formula": "Ba2ZnS3", "space_group": "Pnma", "property": "lattice thermal conductivity", "of": {"temperature_K": 600}, "method": {"name": "the phonons' Boltzmann equation with three-phonon, four-phonon and isotope scattering, and wave-like tunnelling between branches, on forces from r²SCAN+rVV10", "program": "The DFT code, phono3py 4.13 and FourPhonon 1.3, with our own scripts for the force constants", "known_error": "In our test of r²SCAN near 300 K on 7 crystals with such strongly damped phonons, it was typically a factor of 1.4 from the measured value, and mostly too low."}, "notes": ["The conductivity is a mean over directions, for the perfect lattice as it is at 0 K, whether or not that survives to this temperature.", "The force constants were fitted to the forces in 58 randomly displaced supercells, with Born charges found by perturbation theory with r²SCAN.", "The strongest bonds set the cubic forces' share, which says little of a loosely held atom.", "The carriers' medians are weighted by the heat that each mode carries, and that of the free path needn't be the product of the other two. These medians follow whichever modes still carry the heat, so more scattering can raise them.", "Branches are counted from the lowest at each wavevector.", "The phonons' mesh has 325 wavevectors, and a listed mode's share of the heat is that of all its equivalent wavevectors together. The modes nearest Γ also stand for the longer waves that the mesh misses, so their shares, and those of the lowest frequencies, depend on the mesh.", "Tunnelling between branches is in the conductivity, and is left out of the shares of the heat and of the medians.", "The grains' walls are taken to scatter every phonon. The values by axis within one grain have the bulk crystal's tunnelling.", "An element's sites are numbered in the order in which the structure lists them.", "Wavevectors q are in the reciprocal axes of the conventional cell.", "The remaining notes are on the crystal's structure and ground state.", "The gap in r²SCAN+rVV10 is typically 20 to 30% too narrow, by our tests."], "caution": "Some of these results are doubtful; see the notes after them.", "values": {"conductivity_W_per_m_K": 1.2, "conductivity_by_axis_W_per_m_K": {"a": 1.1, "b": 1.3, "c": 1.0}, "isotopically_pure_conductivity_W_per_m_K": 1.2, "conductivity_in_100_nm_grains_W_per_m_K": 0.94, "conductivity_by_axis_within_one_100_nm_grain_W_per_m_K": {"a": 0.92, "b": 1.1, "c": 0.8}, "frequency_below_which_heat_is_carried_in_100_nm_grains_cm-1": {"50%": 44, "90%": 101}, "percent_of_heat_by_the_lowest_three_branches_in_100_nm_grains": 56, "lattice_thermal_diffusivity_mm2_per_s": 0.75, "isochoric_heat_capacity_MJ_per_m3_K": 1.54, "heat_carriers": {"median_free_path_nm": 16, "median_speed_km_per_s": 2.2, "median_lifetime_ps": 6.4, "percent_of_heat_capacity_that_carries_half_the_heat": 0.69}, "frequency_below_which_heat_is_carried_cm-1": {"50%": 37, "90%": 88}, "percent_of_heat_by_frequency_cm-1": {"0 to 20": 13, "20 to 40": 39, "40 to 60": 23, "60 to 80": 12, "80 to 100": 5, "100 to 120": 3, "over 120": 5}, "percent_of_heat_by_branch": {"1": 20, "2": 19, "3": 25, "4": 4, "5": 5, "6": 2, "7 to 72": 24}, "modes_that_carry_the_most_heat": [{"branch": 3, "at": "q = (0, 0, 1/5)", "equivalent_wavevectors": 2, "frequency_cm-1": 23, "speed_km_per_s": 4.3, "lifetime_ps": 32, "percent_of_heat": 4.2}, {"branch": 3, "at": "q = (1/5, 0, 0)", "equivalent_wavevectors": 2, "frequency_cm-1": 25, "speed_km_per_s": 4.4, "lifetime_ps": 26, "percent_of_heat": 3.8}, {"branch": 3, "at": "q = (1/5, 0, 1/5)", "equivalent_wavevectors": 4, "frequency_cm-1": 34, "speed_km_per_s": 4.3, "lifetime_ps": 12, "percent_of_heat": 2.9}, {"branch": 3, "at": "q = (0, 1/13, 0)", "equivalent_wavevectors": 2, "frequency_cm-1": 26, "speed_km_per_s": 4.1, "lifetime_ps": 19, "percent_of_heat": 2.8}, {"branch": 3, "at": "q = (1/5, 1/13, 0)", "equivalent_wavevectors": 4, "frequency_cm-1": 35, "speed_km_per_s": 4.1, "lifetime_ps": 11, "percent_of_heat": 2.5}, {"branch": 1, "at": "q = (0, 1/13, 1/5)", "equivalent_wavevectors": 4, "frequency_cm-1": 18, "speed_km_per_s": 2.2, "lifetime_ps": 38, "percent_of_heat": 2.5}, {"branch": 3, "at": "q = (1/5, 1/13, 1/5)", "equivalent_wavevectors": 8, "frequency_cm-1": 42, "speed_km_per_s": 3.9, "lifetime_ps": 6.7, "percent_of_heat": 2.5}, {"branch": 1, "at": "q = (1/5, 1/13, 1/5)", "equivalent_wavevectors": 8, "frequency_cm-1": 23, "speed_km_per_s": 2.3, "lifetime_ps": 19, "percent_of_heat": 2.4}], "heat_capacity_weighted_anharmonic_linewidth_percent_of_frequency": 4.8, "cubic_forces_at_classical_thermal_displacements_percent_of_harmonic": 29, "four_phonon_percent_of_heat_carrying_phonons_scattering": 8, "tunnelling_percent_of_conductivity": 17}, "structure": {"cell": {"a": 12.024, "b": 4.188, "c": 12.596}, "sites": [["Ba", "4c", 0.0114, 0.25, 0.1741], ["Ba", "4c", 0.1732, 0.25, 0.5184], ["Zn", "4c", 0.2551, 0.25, 0.804], ["S", "4c", 0.1354, 0.25, 0.9474], ["S", "4c", 0.2759, 0.25, 0.2091], ["S", "4c", 0.44, 0.25, 0.8602]], "relaxed_in": "r²SCAN+rVV10", "starting_structure": "a measured one from the Crystallography Open Database"}, "ground_state": {"method": "r²SCAN+rVV10", "program": "dft", "energy_above_hull_meV_per_atom": 0, "magnetic_order": "none"}, "notes_on_the_results": {"notes": ["The conductivity would be 8% higher without four-phonon scattering, and 1% lower in the relaxation-time approximation.", "Our own correction for the longest sound waves, which phono3py's mesh samples poorly, gives 12% of the conductivity.", "Tunnelling isn't calculated again for the mean values without four-phonon scattering, with one isotope of each element and in grains, but is held at 0.20 W/(m K).", "By the fitted force constants, the lowest optical mode at Γ is 45 cm⁻¹, moving the atoms mostly along b, with 69% of its kinetic energy on Ba (52% on Ba1 and 16% on Ba2), 18% on S and 13% on Zn; and the lowest mode of the waves that double the cell, at q = (0, 0, 1/2), is 30 cm⁻¹, moving the atoms mostly along b, with 65% of its kinetic energy on Ba (37% on Ba1 and 28% on Ba2), 20% on S and 15% on Zn. Under 40 cm⁻¹ the fit can be off by tens of cm⁻¹, and can hide a weak instability.", "At 600 K its phonons are strongly damped. Heat then also shifts their frequencies, which is left out, and can change the value by a third or more.", "A separate calculation of its harmonic spectrum, by frozen waves, found no imaginary mode at its own wavevectors."]}, "run_times": {"this_property": ["Drawing of randomly displaced supercells: 4 s on 4 vCPUs (Intel Xeon).", "r²SCAN+rVV10 single point, 62 runs: from 11 s (96 atoms, 2 k-points) to 63 s (120 atoms, 2×2×2 k-mesh) on 16 vCPUs (AMD EPYC), summing to 32 min.", "r²SCAN DFPT permittivity and Born charges with their ground state (24 atoms, 32 k-points, further k-points of its own for the field's response): 51 s on 16 vCPUs (AMD EPYC).", "phono3py and FourPhonon, phonon Boltzmann transport with three-phonon scattering and randomly sampled four-phonon processes, after a fit of force constants to given forces (24 atoms, 325 three-phonon q-points): 4.6 min on 16 vCPUs (AMD EPYC).", "Together these used 10 vCPU-hours."]}}